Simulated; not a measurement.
{"material": "Two layers of HfSe₂, antiparallel, in a vertical field", "series": ["Two layers of HfSe₂, antiparallel: the vertical field changes"], "method": "Plane-wave PAW DFT in VASP, for free-standing layers, in r²SCAN+rVV10, rev-vdW-DF2 and LDA at 380 eV and 12×12 k-points. Each method's structures were relaxed with no field or carriers, and their atoms are held, so only the electrons respond. A uniform field is applied across the layers, with a dipole correction. The stated field is the one in the vacuum, which is D/ε₀, and is positive upward. HSE06 gives single points on the r²SCAN+rVV10 structures, at 350 eV and 9×9 k-points. Levels are generalised Kohn–Sham ones, on the mesh and the lines of symmetry, or for HSE06 on its mesh and at the main method's edges and valleys. There is no spin or spin–orbit coupling. Each layer's type of structure is assumed, and it may never have been made in that form. The FFT grids are set by hand, so that compared runs share them, and VASP warns wherever one is under its accurate size.", "definitions": "A stacking's letters are its planes' sites from the bottom, with capitals for the anions and a space between layers. Two layers are parallel if the sites run the same way from the first plane of each to its second. In the eclipsed stacking the facing anions lie over each other, and the hollow ones are a third and two thirds of the cell's long diagonal from it. The bridge lies midway between the hollows. The second hollow is the first's mirror image, and so has these gaps and energies, and the opposite steps, at the opposite fields. The potential's step is the electrostatic potential in the vacuum above less that below, and so is positive where the dipole points up. Here the applied field's own drop is taken out, so the step has the layers' own dipole and the induced one. The screened thickness is the step's slope against the field, which for a uniform slab is its thickness times 1 − 1/ε. A gap is null where it wasn't calculated, or where the vacuum's own levels come near the conduction edge. Each list runs over the stated points.", "known_errors": ["The response to a field wasn't checked against measurements. With no field, r²SCAN+rVV10's steps are 10% off measured ones in bilayers and 20% in thicker stacks, for BN and dichalcogenides. It puts MoS₂'s above those of WS₂, MoSe₂ and WSe₂, where the one study of all four puts it lowest.", "With the atoms held, the lattice's own response is missing.", "Band edges and gaps weren't checked against measurements. These methods' gaps, HSE06's included, are usually under a free layer's quasiparticle gap."], "doubts": ["Some of these results are doubtful; see the notes after them."], "fields_V_per_nm": [-2, -1, -0.4, 0, 0.4, 1, 2], "first hollow (AbC AcB)": {"potential's_step_mV": {"r²SCAN+rVV10": [-1988.7, -964.3, -349.9, 59.9, 469.8, 1084.7, 2109.4], "LDA": [null, -941.1, -309.9, 110.8, 531.7, 1163.1, 2215.4], "HSE06": [-1983.8, null, null, 51.4, null, null, 2087.4]}, "screened_thickness_A": {"r²SCAN+rVV10": 10.25, "HSE06": 10.18}, "gap_eV": {"r²SCAN+rVV10": [0.641, 0.758, 0.825, 0.866, 0.894, 0.855, 0.745], "LDA": [null, 0.1, 0.145, 0.174, 0.199, 0.227, 0.194], "HSE06": [0.988, null, null, 1.218, null, null, 1.077]}}, "energies_meV_per_cell": {"the bridge over the first hollow (AbC AcB)": {"r²SCAN+rVV10": [12.07, 12.52, 12.78, 12.94, 13.1, 13.33, 13.68], "LDA": [null, 11.51, 11.96, 12.25, 12.53, 12.94, 13.57]}}, "r²SCAN+rVV10_structure_of_the_first_hollow": {"cell_A": [[3.2462, -1.8742, 0.0], [3.2462, 1.8742, 0.0], [0.0, 0.0, 24.0]], "fractional_positions": {"Se": "0.0000 0.0000 0.3034; 0.6667 0.6667 0.4333; 0.0000 0.0000 0.5666; 0.3333 0.3333 0.6966", "Hf": "0.3333 0.3333 0.3684; 0.6667 0.6667 0.6316"}}, "notes_on_the_results": {"doubts": ["In LDA the gap is under 0.1 eV at some points, where charge can cross it, so the values there are rough.", "In LDA the field closes the gap, or nearly, at some points. Those are left out, since the k-points are too few for the charge that then crosses it."]}, "run_times": ["r²SCAN+rVV10 relaxation in VASP, 3 runs (3 to 6 atoms): 133 to 241 s each on 8 vCPUs (AMD EPYC, Intel Xeon).", "r²SCAN+rVV10 relaxation in VASP (6 atoms): 307 s on 16 vCPUs (Intel Xeon).", "r²SCAN+rVV10 single point and bands in a field in VASP, 6 runs (6 atoms): 122 to 240 s each on 16 vCPUs (AMD EPYC, Intel Xeon).", "r²SCAN+rVV10 single point and bands in VASP (6 atoms): 113 s on 16 vCPUs (AMD EPYC).", "r²SCAN+rVV10 single point and bands in a field in VASP, 6 runs (6 atoms): 97 to 130 s each on 32 vCPUs (AMD EPYC, Intel Xeon).", "r²SCAN+rVV10 single point and bands in VASP (6 atoms): 103 s on 32 vCPUs (AMD EPYC).", "rev-vdW-DF2 relaxation in VASP, 3 runs (3 to 6 atoms): 160 to 260 s each on 8 vCPUs (AMD EPYC).", "rev-vdW-DF2 single point and bands in a field in VASP, 6 runs (6 atoms): 102 to 155 s each on 8 vCPUs (AMD EPYC, Intel Xeon).", "rev-vdW-DF2 single point and bands in VASP (6 atoms): 86 s on 8 vCPUs (Intel Xeon).", "rev-vdW-DF2 single point and bands in a field in VASP, 6 runs (6 atoms): 75 to 242 s each on 16 vCPUs (AMD EPYC).", "rev-vdW-DF2 single point and bands in VASP (6 atoms): 126 s on 16 vCPUs (AMD EPYC).", "LDA relaxation in VASP, 3 runs (3 to 6 atoms): 43 to 339 s each on 8 vCPUs (AMD EPYC, Intel Xeon).", "LDA single point and bands in a field in VASP, 6 runs (6 atoms): 69 to 123 s each on 8 vCPUs (AMD EPYC, Intel Xeon).", "LDA single point and bands in VASP (6 atoms): 75 s on 8 vCPUs (AMD EPYC).", "LDA single point and bands in a field in VASP, 6 runs (6 atoms): 53 to 107 s each on 16 vCPUs (AMD EPYC).", "LDA single point and bands in VASP (6 atoms): 87 s on 16 vCPUs (AMD EPYC).", "HSE06-D3(BJ) single point in VASP, 3 runs (6 atoms): 373 to 702 s each on 32 vCPUs (AMD EPYC, Intel Xeon)."]}